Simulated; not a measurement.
{"formula": "Sc11Zn4Al9", "space_group": "Cmmm", "property": "plasma frequency and Fermi velocity", "method": {"name": "r²SCAN", "program": "The DFT code and BoltzTraP2 26.3.1", "known_error": "In our tests on 28 metals, its plasma frequencies missed the measured ones by 13% in the median and were mostly too high, most of all in the magnets Fe and FeSn, at 1.7 and 2.6 times the measured."}, "notes": ["BoltzTraP2 interpolated the bands from 624 irreducible k-points. The sums over the Fermi surface are at 300 K, without spin–orbit coupling. The plasma frequency is Drude's, unscreened. All electrons are taken to have one mean free path λ, which isn't calculated. Correlations that make electrons heavier are left out.", "These are the figures of the magnetic order that is given, and can change much with that order."], "caution": "The crystal's structure or ground state is in some doubt; see the notes after the results.", "values": {"plasma_frequency_eV": 2.45, "rms_fermi_velocity_1e5_m_per_s": 2.97, "resistivity_times_mean_free_path_1e-16_ohm_m2": 27.9, "lowest_plasma_frequency_eV": 1.55, "highest_plasma_frequency_eV": 3.48, "resistivity_times_mean_free_path_along_best_axis_1e-16_ohm_m2": 16.1, "resistivity_times_mean_free_path_along_worst_axis_1e-16_ohm_m2": 54.6, "spin_polarisation_of_current_percent": 5}, "structure": {"cell": {"a": 13.462, "b": 20.356, "c": 3.291}, "sites": [["Sc", "2a", 0, 0, 0], ["Sc", "4g", 0.304, 0, 0], ["Sc", "4i", 0, 0.1609, 0], ["Sc", "4i", 0, 0.3712, 0], ["Sc", "8p", 0.2289, 0.178, 0], ["Zn", "8q", 0.1564, 0.3975, 0.5], ["Al", "2c", 0.5, 0, 0.5], ["Al", "8q", 0.1028, 0.2679, 0.5], ["Al", "8q", 0.1451, 0.0714, 0.5]], "relaxed_in": "r²SCAN", "starting_structure": "a calculated one from the Alexandria database"}, "ground_state": {"method": "r²SCAN", "program": "dft", "energy_above_hull_meV_per_atom": 21, "magnetic_order": "ferromagnetic", "kind_of_order_is_decided_in_this_method": false}, "notes_on_the_results": {"notes": ["The plasma frequency is 3.48 eV along c, 1.88 along b and 1.55 along a, with a root mean square of 2.45.", "The resistivity times λ is 16.1 × 10⁻¹⁶ Ω m² along c, 36.6 along b and 54.6 along a, with a harmonic mean of 27.9.", "The mean plasma frequency is 1.78 eV for the majority spin and 1.69 eV for the minority spin, which add in squares. In these sums the two spins have 0.26 and 0.23 states per eV and atom, with root-mean-square velocities of 2.95 and 2.99 × 10⁵ m/s. With one relaxation time, the current's spin polarisation is 5%, in favour of the majority spin.", "The remaining notes are on the crystal's structure and ground state.", "The magnetic order is undecided, since the lowest states are too close to rank with confidence. DFT often gives a metal weak moments that the real one lacks, so this one's may not be real."]}, "run_times": {"this_property": ["r²SCAN single point with band energies, 8 runs (24 atoms, 192 k-points, spin-polarised): from 68 s (bands at 36 k-points) to 2.4 min (bands at 320 k-points) on 16 vCPUs, summing to 14 min.", "BoltzTraP2, band interpolation and Boltzmann transport, 4 runs (24 atoms, 28 bands): from 4 s (36 irreducible k-points) to 8 s (624 irreducible k-points) on 4 vCPUs (AMD EPYC), summing to 21 s.", "Together these used 3.8 vCPU-hours."]}}